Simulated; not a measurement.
{"film": "amorphous In–Si–Zn oxide (In:Si:Zn = 3:1:2)", "defect": "an oxygen vacancy", "series": "Oxygen vacancies in amorphous In–Si–Zn oxide (In:Si:Zn = 3:1:2), from site to site", "method": "Plane-wave PAW DFT in our DFT code, at the one k-point (¼, ¼, ¼) and at the film's own fixed lattice. r²SCAN found the structures, with the middle of a smooth cutoff at 330 eV in the searches and then at 540 eV. HSE06, DD-PBE0 and HISS are single points at those structures, at 510 eV. DD-PBE0 has 1/ε∞ = 0.282 of exact exchange, by the film's calculated ε∞, and HISS is a double range-separated hybrid. An even number of electrons was relaxed without spin, and then tested for a lower magnetic state in r²SCAN, but in the hybrids only at saddles with a narrow gap. \"HSE06, relaxed\" is no single point, but has each structure converged again in HSE06. At each charge DFT relaxed starting structures about the site, and for a full shell that stayed there a learned potential proposed more. The lowest form at the site was taken, which needn't be the lowest in the cell. Where hops were searched, it then settled, step by step, into any lower minimum that it reaches with its electrons kept, either over less than 0.2 eV or, if that minimum is no hop away, by a way no higher than its lowest hop. Values are for the settled form unless they say otherwise. A vacancy lies at that O site of the perfect film which is left over when all O are matched to those by the least movement, so it can move while trapped electrons stay on some of the same metals. An ionised one often settles at another site, and its main level then includes that move. Annealing, which wasn't done, would let an ionised one find lower sites and the glass close up further about it, and so raise its levels. Where no other start held two electrons, some moved metals or an O by 1 to 3 Å to make room for them, and how fast such a form arises is unknown. A formation energy has the Fermi level at the conduction edge, counts O from ½O₂ and H from ½H₂ at rest, and has Kumagai and Oba's correction for a charge's images. A level (q/q′) is the Fermi level at which those charges tie. Levels are counted from the same method's conduction edge in the perfect cell, with its atoms at rest, so a negative one is in the gap and a positive one in the band. That edge is at Γ, from a 2×2×2 mesh. Electrons that spread over more than a quarter of the atoms are the band's, and give no value. Atoms' shares and charges, lengths and harmonic wavenumbers are r²SCAN's. A free energy adds the ideal gas and three modes for each atom that comes or goes, and no other change in the film's vibrations or edges. To see whether the glass itself had relaxed, each full shell's form was undone, with any missing O put back in the best of up to 25 holes. A form one hop away wasn't, and may include such a gain. It's the end of one of the lowest few hops, and others may end lower. A metal counts as bonded to O and to H within 2.65 and 2.45 Å for In, 2.15 and 1.95 Å for Si and 2.5 and 2.25 Å for Zn. A bond to O is broken or made if it passes that by 0.15 Å on both sides. Coordinates are in Å from the O, the vacant site, the H or the middle of two H.", "film's_making": "The film is modelled by 6 cubic and periodic cells of 145 atoms, with no surface and no hydrogen of their own. They're fully oxidised (In at +3, Si at +4, Zn at +2), so no cation dopes them, and they have no carriers. A learned potential cooled each from a melt, at 30 K/ps from 1,900 to 700 K, at no pressure. Its cations began mixed at random, and cells so small can't show whether they would separate. r²SCAN relaxed the cells to zero pressure, though a cube keeps a shear stress, mostly of 1 to 2 GPa, and aged them: it put a vacancy (neutral, and +2) or a proton at each O, or a hydride beside each metal atom, relaxed, undid that and relaxed again, and kept forms that were over 0.04 eV lower with no O–O or metal–metal bond. A wider search can still find lower ones. A sputtered or ALD film isn't made so, and its structure may differ.", "known_errors": "A random sample of defects was repeated, across some tens of amorphous oxides of In or Sn with various other cations. At the same structures, 34 r²SCAN levels differed in VASP by 0.03 eV, and 70 formation energies by 0.05 (root mean squares; 2 and 4% of the gap). From each method's conduction edge, 136 levels lay on average 0.53 eV higher in r²SCAN than in the RPA with G₀W₀'s edge, and 0.38 higher in HSE06 (20 and 14% of G₀W₀'s gap). DD-PBE0's and HISS's differed from the RPA's by 2 and 4% of it (root mean squares), though their gaps are 19 and 23% wider. None of those was a one-electron level, or that of a hydroxyl's own search. The following tests are of the same methods in amorphous In–Ga–Zn oxides, and not in this film. At 34 sites r²SCAN's search was repeated with twice the effort and another seed. Of their 60 forms, 49 kept their energy within 0.05 eV. Seven came out lower, by up to 0.4 eV (about 30% of r²SCAN's gap), and four higher, by up to 0.75. Forms in five compositions were relaxed again in cells eight times as large, in r²SCAN at the lower cutoff and with no new search. Some bare vacancies then gave their electrons to the band, and fell by 0.4 to 1.5 eV (30% of r²SCAN's gap or more), so the small cell can hold forms that a film wouldn't. They were all three neutral ones whose filled level lay within 0.3 eV of the conduction edge, three of 13 from there to 0.7, and seven of nine at +1 within 0.6, but none of 13 deeper forms. With electrons kept at the defect, 39 levels moved by 0.05 eV (root mean square; 4% of that gap), and 81 formation energies by 0.06, but 20 others, in which more than five atoms move over 0.5 Å, by 0.18 (15%). Where the ionised vacancy barely stays at its site, how far it settles depends on the search. ", "lab_check": "Nothing that this method gives for defects in this film has been checked against measurements. Against six measured amorphous oxides with Sn or Mg, HSE06's gaps were on average 31% too narrow, and HISS's and DD-PBE0's 12 and 15% off (root mean squares). What follows is of the same method in oxides of In, Ga and Zn alone. We found no measured thermodynamic level or formation energy of this defect in an amorphous film, so those and their trends with composition are unchecked. In crystalline ZnO, each method makes the vacancy deep, with no stable +1 charge, as is observed. Its filled level's depth there was 32% (1.0 eV) less than its absorption peak's energy in HSE06, which misses our bar of 0.8 eV, and 9 to 11% less in DD-PBE0 and HISS. With no bar set, 53 neutral vacancies' filled levels in amorphous InGaZnO₄ were compared with the mean optical depths of states in two sorts of transistor, which were put down to vacancies only by comparison with DFT. On average HSE06's were 17 and 31% too shallow, DD-PBE0's 36 and 13% too deep, and HISS's within 15%. HSE06's gap of amorphous InGaZnO₄ is 21% under measured ones, and DD-PBE0's and HISS's are 8 to 9% over.", "cell": {"atoms": "In30 Si10 Zn20 O85", "side_Å": 12.19, "film's_density_g/cm³": 5.81}, "site": "cell 4, site 113 (InZn3), an O that was chosen at random, apart from its cell's others", "that_O_in_the_perfect_film": {"its_metals_(and_how_many_O_each_has)": "Zn at 1.92 Å (4 O), Zn at 2.06 Å (5 O), Zn at 2.06 Å (5 O), In at 2.15 Å (6 O)", "Bader_charge_e": -1.29, "electron's_potential_energy_over_the_mean_at_O_eV": 0.39, "atoms_within_3.5_Å_xyz": "O 0.00 0.00 0.00; Zn 1.19 -1.17 -0.95; Zn -1.31 -1.57 0.21; Zn 0.92 1.01 1.54; In -1.74 1.25 0.02; O -1.04 1.42 2.08; O -0.05 -2.84 -0.61; O 2.88 0.95 0.67; O -3.07 -0.49 0.31; O 0.66 -1.28 -2.83; O -1.60 -1.80 2.09; O -0.71 2.99 -0.89; O -2.56 0.90 -2.05; O -0.18 1.55 -3.04; O 1.71 -0.27 2.95; O 2.85 -1.92 -0.25"}, "cell's_gap_eV": {"r²SCAN": 1.38, "HSE06": 2.46, "DD-PBE0": 3.46, "HISS": 3.33, "HSE06, relaxed": 2.53}, "calculated_static_permittivity_in_the_correction": 13.3, "charges": [{"charge": "+2", "starting_structures": "29, of which 1 went to another place or bonding", "film's_change": {"furthest_move": "O by 1.15 Å", "move_over_0.5_Å": "2 O and 5 Zn", "bonds_broken": "1 In–O and 6 Zn–O", "bonds_made": "1 In–O and 5 Zn–O"}, "atoms_within_3.5_Å_xyz": "In -1.94 1.20 0.12; Zn -1.15 -2.04 0.44; O -0.55 -1.41 2.17; O -1.02 1.50 2.01; Zn 0.96 1.53 2.08; O 2.49 0.93 0.86; O -2.65 -0.84 0.31; Zn 1.69 -1.89 -1.41; O -0.64 2.76 -0.78; O 0.14 -2.91 -0.69; Zn 1.49 -1.56 2.13; O 0.61 -1.25 -2.85; O -2.54 0.89 -1.96; O -0.19 1.49 -3.06; Si 0.27 2.72 -2.13", "formation_energy_eV": {"r²SCAN": 3.54, "HSE06": 3.68, "DD-PBE0": 4.55, "HISS": 4.54, "HSE06, relaxed": 3.7}, "of_which_the_images'_correction_in_r²SCAN_eV": 0.43, "a_lower_form_one_hop_away": {"hop": "the vacancy moves", "barrier_in_r²SCAN_eV": 0.37, "formation_energy_eV": {"r²SCAN": 2.34, "HSE06": 2.45, "DD-PBE0": 3.35, "HISS": 3.42, "HSE06, relaxed": 2.5}}}, {"charge": "+1", "starting_structures": "5, of which 1 gave electrons to the conduction band", "trapped_electrons": {"of_the_highest_filled_level": "In with 4 O has 29% (and gains 0.42 e), Zn with 4 O has 5% (and gains 0.07 e)", "closest_of_those_metals": "In–Zn at 3.36 Å, against 2.86 in the perfect film"}, "film's_change": {"furthest_move": "O by 1.14 Å", "move_over_0.5_Å": "2 O and 5 Zn", "bonds_broken": "3 In–O and 5 Zn–O", "bonds_made": "1 In–O and 5 Zn–O"}, "trapped_electrons'_Kohn–Sham_level_eV": {"r²SCAN": -0.15, "HSE06": -0.51, "DD-PBE0": -1.34, "HISS": -0.89, "HSE06, relaxed": -0.79}, "formation_energy_eV": {"r²SCAN": 3.82, "HSE06": 3.78, "DD-PBE0": 4.24, "HISS": 4.31, "HSE06, relaxed": 3.8}, "of_which_the_images'_correction_in_r²SCAN_eV": 0.13}, {"charge": "0", "starting_structures": "35, of which 6 gave electrons to the conduction band", "trapped_electrons": {"of_the_highest_filled_level": "In with 4 O has 18% (and gains 0.59 e), Zn with 3 O has 15% (and gains 0.34 e), Zn with 3 O has 12% (and gains 0.32 e)", "closest_of_those_metals": "Zn–Zn at 2.50 Å, against 2.78 in the perfect film"}, "film's_change": {"furthest_move": "O by 1.04 Å", "move_over_0.5_Å": "2 O and 4 Zn", "bonds_broken": "2 In–O and 5 Zn–O", "bonds_made": "1 In–O and 3 Zn–O"}, "atoms_within_3.5_Å_xyz": "Zn 0.90 -1.09 -0.91; In -1.38 1.13 -0.02; Zn -1.21 -1.52 0.35; O -0.63 -1.47 2.20; O -0.94 1.49 2.11; Zn 1.03 1.54 2.10; O 2.59 1.04 0.79; Zn 1.41 -1.54 2.01; O -0.14 -2.86 -0.65; O -0.58 2.97 -0.87; O 0.63 -1.25 -2.83; O 2.63 -1.89 -0.33; O -2.49 0.76 -1.99; O -0.14 1.51 -3.01; O -3.11 -1.43 0.46", "trapped_electrons'_Kohn–Sham_level_eV": {"r²SCAN": -0.84, "HSE06": -1.43, "DD-PBE0": -2.33, "HISS": -1.95, "HSE06, relaxed": -1.48}, "formation_energy_eV": {"r²SCAN": 3.53, "HSE06": 3.26, "DD-PBE0": 3.29, "HISS": 3.44, "HSE06, relaxed": 3.25}, "a_lower_form_one_hop_away": {"hop": "the vacancy moves", "barrier_in_r²SCAN_eV": 2.62, "formation_energy_eV": {"r²SCAN": 3.15, "HSE06": 2.93, "DD-PBE0": 3.0, "HISS": 3.35, "HSE06, relaxed": 2.92}}}], "level_(+2/0)_from_the_conduction_edge_eV": {"r²SCAN": 0.0, "HSE06": -0.21, "DD-PBE0": -0.63, "HISS": -0.55, "HSE06, relaxed": -0.22}, "that_level_with_the_lower_forms_one_hop_away_eV": {"r²SCAN": 0.4, "HSE06": 0.24, "DD-PBE0": -0.17, "HISS": -0.03, "HSE06, relaxed": 0.21}, "stable_charge_at_the_conduction_edge,_before_any_hop": {"r²SCAN": "0", "HSE06": "0", "DD-PBE0": "0", "HISS": "0", "HSE06, relaxed": "0"}, "those_methods_agree_on_it": true, "levels_with_every_charge_at_the_chosen_site_eV": {"(+2/+1)": {"r²SCAN": 0.28, "HSE06": 0.1, "DD-PBE0": -0.31, "HISS": -0.23, "HSE06, relaxed": 0.1}, "(+1/0)": {"r²SCAN": -0.29, "HSE06": -0.52, "DD-PBE0": -0.94, "HISS": -0.86, "HSE06, relaxed": -0.55}}, "correlation_energy_U_there,_the_second_electron's_level_less_the_first's_eV": {"r²SCAN": -0.57, "HSE06": -0.63, "DD-PBE0": -0.63, "HISS": -0.63, "HSE06, relaxed": -0.65}, "notes": ["At charge +2, the film doesn't go back once the defect is undone, but in r²SCAN stays 0.07 eV over where it began.", "At charge +1, in r²SCAN and HSE06, the highest filled level lies over the conduction edge or within 0.6 eV of it, so in a larger cell the band may take its electrons.", "In r²SCAN, HSE06 and relaxed HSE06, the other charge is the stable one after that hop."], "note_on_the_runs": "A run of rough relaxations has up to four, with the time of all and the steps of the longest.", "run_times": ["rough r²SCAN relaxations of a search, in our DFT code, 37 runs (144 to 145 atoms): 80 to 2,462 s each on 4 vCPUs (AMD EPYC, Intel Xeon).", "relaxations with a learned potential, and not DFT, 2 runs (144 atoms): 5 to 7 s each on one shared H100.", "r²SCAN relaxation and single point, in our DFT code, 6 runs (144 to 145 atoms): 120 to 326 s each on 8 vCPUs (AMD EPYC, Intel Xeon).", "single points in HSE06, DD-PBE0, HISS, with the search for lower states, in our DFT code, 4 runs (144 to 145 atoms): 36 to 116 s each on one H100.", "HSE06 relaxation and single point, in our DFT code, 4 runs (144 to 145 atoms): 22 to 54 s each on one H100.", "the molecule O₂ in each method, in our DFT code (2 atoms): 42 s on one H200.", "r²SCAN force constants by finite differences, in our DFT code (145 atoms): 131 s on 8 vCPUs (AMD EPYC).", "single points in r²SCAN, HSE06, DD-PBE0, HISS, with the search for lower states, in our DFT code (145 atoms): 92 s on one H100.", "single points in HSE06, with the search for lower states, in our DFT code (145 atoms): 34 s on one H100."]}